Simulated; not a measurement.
{"formula": "Ge2WF8", "space_group": "P-1", "property": "lattice thermal conductivity", "of": {"temperature_K": 300}, "method": {"name": "the phonons' Boltzmann equation by relaxation times, with three-phonon and isotope scattering but none by spins, and wave-like tunnelling between branches, on forces from r²SCAN+U+rVV10", "program": "The DFT code and phono3py 4.13, with our own scripts for the force constants", "known_error": "In our tests near 300 K, some in PBEsol, crystals that were too anharmonic for this method or had imaginary modes came out at 0.3 to 4 times the measured value."}, "notes": ["The crystal is taken as perfectly ordered, and any mixing of its elements on one kind of site, as in a solid solution, would usually lower the conductivity, and greatly if their masses differ widely.", "The forces are those of the antiferromagnetic state that was calculated, at 0 K. Heat that the spins carry is left out, and so is their scattering of phonons. That scattering would lower the lattice's part, above all where the spins are disordered. In our test at 300 K, MnF₂, MnO and MnTe, and NiO and Fe₂O₃ with a U, came out at 0.7 to 1.4 times their measured conductivities, but Cr₂O₃ at 3.4 times.", "An element's sites are numbered in the order in which the structure lists them.", "Wavevectors q are in the reciprocal axes of the conventional cell.", "The values leave out spin–orbit coupling.", "The remaining notes are on the crystal's structure and ground state.", "The magnetic orders were compared without spin–orbit coupling, which is strong on W, and can change which is lowest.", "r²SCAN+U+rVV10 can choose the wrong magnetic order, or give one to a crystal that really has none.", "With a U, an order of the d orbitals can distort a crystal far more than it really does."], "caution": "Some of these results are doubtful; see the notes after them.", "structure": {"cell": {"a": 4.687, "b": 5.586, "c": 7.011, "alpha": 107.67, "beta": 103.78, "gamma": 100.91}, "sites": [["Ge", "2i", 0.1662, 0.6741, 0.3876], ["W", "1a", 0, 0, 0], ["F", "2i", 0.0533, 0.634, 0.8652], ["F", "2i", 0.1185, 0.1458, 0.7975], ["F", "2i", 0.1784, 0.3698, 0.522], ["F", "2i", 0.413, 0.1309, 0.1877]], "relaxed_in": "r²SCAN+U+rVV10 (U = 3 eV on W)", "starting_structure": "a calculated one from the Alexandria database"}, "values": {"conductivity_W_per_m_K": null}, "ground_state": {"method": "r²SCAN+U+rVV10", "program": "dft", "energy_above_hull_meV_per_atom": 37, "magnetic_order": "antiferromagnetic", "kind_of_order_is_decided_in_this_method": false}, "notes_on_the_results": {"notes": ["The conductivity isn't settled, since the fitted force constants give imaginary phonons, among them one of 10i cm⁻¹ at q = (1/3, −5/12, 1/4) (in the Brillouin zone of P-1), with 63% of its kinetic energy on Ge and 30% on F (12% on F4), which may be the fit's error or a real instability.", "With the imaginary modes simply left out, phono3py gives 0.88 W/(m K) at 300 K, as a mean over directions, with principal values from 0.64 to 1.1. That is by relaxation times and tunnelling, and without four-phonon scattering. It may be far off, and counts as no value. In our test in DFT, five real crystals with modes of up to 110i cm⁻¹ came out at 0.3 to 1.9 times their measured conductivities.", "A separate calculation of its harmonic spectrum, by frozen waves, found no imaginary mode at its own wavevectors.", "The remaining notes are on the crystal's structure and ground state.", "The crystal's relaxation began in space group C2/m with 11 atoms in the primitive cell, and didn't keep that symmetry.", "The magnetic order is undecided, since the lowest states are too close to rank with confidence.", "The gap depends on the order: in r²SCAN+U+rVV10 and on the same k-points, another state, with a net moment of 2.0 μB per formula unit, has a gap that is 0.14 eV narrower.", "The gap in r²SCAN+U+rVV10 may be too narrow, but a U on Mo or W can also open a gap in a crystal that is really a metal."]}, "run_times": {"this_property": ["Drawing of randomly displaced supercells: 3 s on 4 vCPUs (AMD EPYC).", "r²SCAN+U+rVV10 single point, 74 runs (spin-polarised): from 15 s (66 atoms, 2 k-points) to 2.3 min (110 atoms, 2×2×2 k-mesh) on 16 vCPUs, summing to 55 min.", "PBEsol+U single point, 2 runs (22 atoms, 36 k-points, spin-polarised): 8 to 9 s each on 16 vCPUs (AMD EPYC).", "PBEsol+U single point, 2 runs (22 atoms, 3×3×3 k-mesh, spin-polarised, light settings): 12 to 16 s each on 4 vCPUs (AMD EPYC).", "PBEsol+U search for the lowest filling of the orbitals, 2 runs (22 atoms, 8 k-points, spin-polarised, light settings): 11 to 66 s each on 4 vCPUs (AMD EPYC).", "PBEsol+U relaxation, 3 runs (22 atoms, spin-polarised): from 7 s (36 k-points, 2 steps) to 51 s (36 k-points, 18 steps) on 16 vCPUs (AMD EPYC), summing to 82 s.", "PBEsol+U single point with band energies, 3 runs (22 atoms, 120 k-points, spin-polarised): from 14 s (bands at 15 k-points) to 38 s (bands at 126 k-points) on 16 vCPUs (AMD EPYC), summing to 77 s.", "PBEsol+U DFPT permittivity and Born charges with their ground state (22 atoms, 36 k-points, further k-points of its own for the field's response, spin-polarised): 57 s on 16 vCPUs (AMD EPYC).", "phono3py, harmonic phonons, after a fit of force constants to given forces (11 atoms, 847 q-points): 3.1 min on 16 vCPUs (AMD EPYC).", "phono3py, phonon Boltzmann transport by relaxation times with three-phonon scattering, after a fit of force constants to given forces (11 atoms, 847 q-points): 8.1 min on 16 vCPUs (AMD EPYC).", "Together these used 19 vCPU-hours."]}}